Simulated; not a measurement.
{"fragment": "HfH(NH2)CpCl2", "formula": "HfC5H8NCl2", "abbreviations": {"Cp": "cyclopentadienyl, C5H5"}, "face": "HfN(100)", "about": "Part of a network of reactions for the thermal atomic layer deposition of HfN on itself. The slab was cut from the crystal at rev-vdW-DF2's lattice (a = 4.529 Å), and is 6.9 Å thick, with its lowest 50% of atoms held and Hf and N outermost. In rev-vdW-DF2 it had the lowest surface energy of 6 endings with the film's own formula, of 6 low-index faces that aren't polar, each in its smallest cell. In rev-vdW-DF2's tests of this slab with Cl, CO and an adatom, a finer k-mesh than the energies' moved an energy of adsorption by up to 0.02 eV (1.1%), a wider cell (where the site was the same) by 0.01 eV (0.6%), and more held layers by 0.07 eV (3.0%), where the percentages are of those energies' mean size. Its low work function can bring the program's warning of density in the vacuum, but 7.5 Å more vacuum moved the energies of NH₃, NH₂ and Br by at most 0.001 eV (0.1% of their binding). Vibrations are taken on a rigid slab, so by the reduced mass the stretch of a bond to one of its N, other than H's, can be a quarter or more too low.", "method": "Plane-wave PAW DFT. rev-vdW-DF2 made the structures and vibrations, from starts that learned potentials proposed, and r²SCAN+rVV10, optB88-vdW and RPBE are single points on those structures. optB88-vdW is close kin to rev-vdW-DF2, so their agreement shows little, and RPBE has no dispersion, so it binds large fragments too weakly. A star marks what is adsorbed. Each fragment is alone in its cell on a clean face, where a film that grows is crowded and rough. Energies are electronic, with no zero-point energy unless they say so. The slab is Hf40N40, with its lowest 40 atoms held, in a cell of 1.03 nm² by 25 Å, with a dipole correction. Its k-mesh is 2×2 shifted for structures and 3×3 for energies, which are extrapolated from a Gaussian smearing of 0.2 eV. Each energy had a search for lower electronic states. rev-vdW-DF2's also tested for a magnet, and the other methods have spin only where it found one. Free molecules and solids were relaxed in rev-vdW-DF2 too, in cells and meshes of their own, and each method has one cutoff for them and the slab. Atoms count as bonded within 1.22 times the sum of their covalent radii plus 0.1 Å, and hollows of different stacking aren't told apart. Wavenumbers are with the slab held still, so by the reduced mass the stretch of a bond to one of its atoms is too low, by up to about half where that atom is much the lighter.", "search": "The learned potential PET-MAD relaxed 112 starts, which were made by docking it at random sites. It then tried 96 changes to the lowest. Another learned potential relaxed 144 more starts. DFT relaxed 5 of the proposed structures.", "known_errors": ["Against 9 binding energies of H, O and small molecules on Ru, Rh and Ir, derived from measurements, the mean absolute error was 0.33 eV (29% of the mean size) in rev-vdW-DF2, 0.49 (43%) in r²SCAN+rVV10, 0.33 (29%) in optB88-vdW and 0.29 (25%) in RPBE. In rev-vdW-DF2, all of them were too strong. RPBE's error is mostly that of NH₃ and two alkanes, which it binds too weakly or not at all. In rev-vdW-DF2, 7 differences between them of over 0.2 eV (0.61 on average) were 25% off, and 100% had the right sign. So rev-vdW-DF2 missed our pass mark (0.2 eV and 25%, with differences under 50% off and 85% right in sign). Trends between faces are barely tested. No measured case had a halogen, a precursor or a large ligand, or was on Mo or a compound.", "In all 26 whole reactions that were checked against tabulated enthalpies (of metal halides, carbonyls and RuO₄), all four methods put the way from the gaseous precursor to the film too far uphill, by a mean 1.6 to 1.9 eV a molecule (47% to 57% of the mean size). Their spread doesn't show this error, and how it's shared among the steps is unknown.", "A random 75 early fragments were searched again, about three times as hard and from another seed. In rev-vdW-DF2 that found a state over 0.1 eV lower (3% of a mean formation energy) in 6 of them, by at most 0.8 eV. The larger ones among them had had about 50 to 65 starts on PET-MAD, where later ones have 112."], "first_starts_that_became_something_else_on_PET-MAD": {"HfH(NH2)CpCl* + Cl*": 27, "HfH(NH2)Cl2* + (Cp)*": 1, "Hf(NH2)CpCl2* + H*": 1}, "formation_energy_eV": {"reaction": "Hf(solid) + 5 CH4(g) + 2 HCl(g) + NH3(g) → HfH(NH2)CpCl2* + 8.5 H2(g)", "rev-vdW-DF2": -3.04, "r²SCAN+rVV10": -3.31, "optB88-vdW": -3.54, "RPBE": -0.33, "range": "3.21 eV, 126% of their mean size (0.50 eV without RPBE)", "signs": "agree"}, "in_rev-vdW-DF2": {"bonded": "Hf to 4 Hf and 1 N; Cl to 1 Hf (×2); H to 1 Hf; N to 1 Hf", "bonds_to_the_slab_Å": {"Hf1–N(s)": [2.4], "Hf1–Hf(s)": [3.25, 3.38, 3.56, 3.69], "Cl12–Hf(s)": [2.55], "Cl13–Hf(s)": [2.61], "H14–Hf(s)": [1.96], "N15–Hf(s)": [2.22]}, "own_bonds_Å": {"Hf1–C2": 2.58, "Hf1–C4": 2.54, "C2–C4": 1.41, "Hf1–C6": 2.5, "C4–C6": 1.42, "Hf1–C8": 2.5, "C6–C8": 1.42, "Hf1–C10": 2.55, "C2–C10": 1.41, "C8–C10": 1.42, "Hf1–Cl12": 2.62, "Hf1–Cl13": 2.65, "Hf1–H14": 1.93, "Hf1–N15": 2.23}, "bader_charge_e": -0.98, "bader_charges_e": {"Hf1": 2.12, "C2": -0.12, "C4": -0.15, "C6": -0.14, "C8": -0.15, "C10": -0.14, "Cl12": -0.72, "Cl13": -0.72, "N15": -1.3}, "work_function_eV": {"clean": 2.87, "with_it": 3.12}, "d_band_centre_of_the_bonded_atoms_when_clean_eV": 1.44, "largest_move_of_a_slab_atom_Å": 0.19, "wavenumbers_cm-1": "43 52 54 74 78 106 129 140 172 207 216 222 242 253 268 271 417 430 455 494 594 598 694 723 793 803 808 833 836 880 896 1005 1015 1055 1061 1130 1163 1251 1364 1370 1431 1435 1487 1656 3122 3137 3149 3151 3166 3332 3434", "poses_and_their_eV_above_it_on_the_structures_mesh": [["Hf to 4 Hf and 1 N; Cl to 1 Hf (×2); H to 1 Hf; N to 1 Hf", 0.0], ["Hf to 4 Hf and 1 N; Cl to 1 Hf (×2); H to 1 Hf; N to 1 Hf", 0.17]], "structure_Å": "Hf1 0.00 0.00 2.56; C2 -0.95 -1.67 4.29; H3 -1.37 -2.61 3.95; C4 -1.65 -0.45 4.44; H5 -2.71 -0.30 4.26; C6 -0.72 0.54 4.89; H7 -0.95 1.58 5.10; C8 0.55 -0.08 5.00; H9 1.47 0.41 5.30; C10 0.41 -1.44 4.62; H11 1.20 -2.18 4.58; Cl12 2.50 -0.80 2.50; Cl13 1.27 2.32 2.59; H14 -0.63 -1.70 1.90; N15 -1.66 1.44 2.20; H16 -1.39 2.40 2.45; H17 -2.52 1.24 2.71; Hf(s) -0.77 -1.79 -0.04; Hf(s) 1.28 2.30 -0.02; Hf(s) -1.80 1.26 -0.01; Hf(s) 2.30 -0.79 -0.04; N(s) 0.26 0.25 0.19"}, "run_times": ["a search for a fragment's poses with the learned potential PET-MAD (97 atoms): 653 s on 16 vCPUs (Intel Xeon).", "relaxations with a learned potential, and not DFT (97 atoms): 37 s on one shared H100.", "rev-vdW-DF2 relaxation of a slab, 6 runs (80 to 97 atoms): 41 to 662 s each on 16 vCPUs (AMD EPYC, Intel Xeon).", "rev-vdW-DF2 single point on a slab, with a search for lower electronic states, 3 runs (80 to 97 atoms): 50 to 641 s each on 16 vCPUs (AMD EPYC, Intel Xeon).", "r²SCAN+rVV10 single point on a slab, with a search for lower electronic states, 2 runs (80 to 97 atoms): 185 to 371 s each on 16 vCPUs (AMD EPYC, Intel Xeon).", "optB88-vdW single point on a slab, with a search for lower electronic states, 2 runs (80 to 97 atoms): 68 to 182 s each on 16 vCPUs (AMD EPYC, Intel Xeon).", "RPBE single point on a slab, with a search for lower electronic states, 2 runs (80 to 97 atoms): 60 to 153 s each on 16 vCPUs (AMD EPYC, Intel Xeon).", "rev-vdW-DF2 force constants of an adsorbate by finite differences in the DFT code, 3 runs (97 atoms): 642 to 1,304 s each on 16 vCPUs (AMD EPYC, Intel Xeon)."]}